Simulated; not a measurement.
{"formula": "Ca2Ag3Sn5", "space_group": "Cmc2_1", "property": "electric field gradients and quadrupole couplings", "method": {"name": "r²SCAN", "program": "dft", "known_error": "In our tests on 74 crystals, 83 quadrupole couplings of various elements lay typically 10% from the measured ones, and within 25% four times in five, though small ones can be far off."}, "notes": ["The gradients are for atoms at rest. Vzz is the tensor's principal value of largest size. A coupling is the size of eQVzz/h, for the isotope's tabulated quadrupole moment Q (Stone, IAEA, INDC(NDS)-0833, 2021). A site's number counts its element's sites in the structure's order.", "Spin–orbit coupling is left out, which can move the gradients at and beside Sn. In our tests it moved some heavy elements' by next to nothing, and Bi's in Bi₂Se₃ by over half.", "The remaining notes are on the crystal's structure and ground state.", "r²SCAN puts grey tin, the reference for Sn, about 0.1 eV per atom too far below white tin, the metal (against the real difference in Mehl et al., arXiv:2010.07168). So a metal's formation energy can be about 0.1 eV too high for each Sn atom, as our fit to measured intermetallics also finds, with a wide scatter. That changes its energy above the hull only where elemental Sn is a competing phase."], "caution": "Some of these results are doubtful; see the notes after them.", "values": {"sites": {"Ca1": {"Vzz_1e21_V_per_m2": 0.47, "asymmetry": 0.26, "Vzz_axis": "towards a neighbouring Sn", "isotope": "43Ca", "quadrupole_coupling_size_MHz": 0.463, "highest_NQR_line_MHz": 0.099}, "Ca2": {"Vzz_1e21_V_per_m2": -0.97, "asymmetry": 0.61, "Vzz_axis": "along a", "isotope": "43Ca", "quadrupole_coupling_size_MHz": 0.958, "highest_NQR_line_MHz": 0.197}, "Ag1": {"Vzz_1e21_V_per_m2": 1.98, "asymmetry": 0.65}, "Ag2": {"Vzz_1e21_V_per_m2": 0.96, "asymmetry": 0.73}, "Ag3": {"Vzz_1e21_V_per_m2": 3.22, "asymmetry": 0.41}, "Sn1": {"Vzz_1e21_V_per_m2": 19.5, "asymmetry": 0.36}, "Sn2": {"Vzz_1e21_V_per_m2": -6.26, "asymmetry": 0.9}, "Sn3": {"Vzz_1e21_V_per_m2": -5.9, "asymmetry": 0.96}, "Sn4": {"Vzz_1e21_V_per_m2": -9.15, "asymmetry": 0.69}, "Sn5": {"Vzz_1e21_V_per_m2": 7.33, "asymmetry": 0.03}}}, "structure": {"cell": {"a": 4.722, "b": 27.275, "c": 7.651}, "sites": [["Ca", "4a", 0, 0.0196, 0], ["Ca", "4a", 0, 0.3282, 0.0203], ["Ag", "4a", 0, 0.1046, 0.7216], ["Ag", "4a", 0, 0.2749, 0.5269], ["Ag", "4a", 0, 0.4502, 0.7903], ["Sn", "4a", 0, 0.1008, 0.3447], ["Sn", "4a", 0, 0.2046, 0.817], ["Sn", "4a", 0, 0.2088, 0.2327], ["Sn", "4a", 0, 0.3821, 0.4898], ["Sn", "4a", 0, 0.4523, 0.1778]], "relaxed_in": "r²SCAN", "starting_structure": "a calculated one from the Alexandria database"}, "ground_state": {"method": "r²SCAN", "program": "dft", "energy_above_hull_meV_per_atom": 79, "magnetic_order": "none"}, "notes_on_the_results": {"notes": ["At Ag1, Ag2, Ag3, Sn1, Sn2, Sn3, Sn4 and Sn5, a coarser mesh of k-points may change the gradient by up to a quarter, or by 0.04 × 10²¹ V/m² where it is small.", "Where the asymmetry is near 1, Vzz's sign and axis say little."]}, "run_times": {"this_property": ["r²SCAN single point with electric field gradients, 2 runs (20 atoms): 1.8 min (288 k-points) and 2.0 min (450 k-points) on 16 vCPUs (Intel Xeon)."]}}